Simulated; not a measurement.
{"formula": "CuP15", "space_group": "P-1", "property": "relaxed structure and formation energy", "method": {"name": "r²SCAN+rVV10", "program": "dft", "known_error": "On layered crystals in our tests, it missed measured formation enthalpies by 0.08 eV per atom and volumes by 1.9% on average. Its competing phases and elements may have used one too. Put on one zero, their energies agreed within 0.13 meV per atom in nine of ten, but about one magnetic run in fifty ended in another state."}, "notes": ["A learned potential took the relaxation's first steps, and DFT finished it. No distortion of lower symmetry was looked for, except any that an order of spins or orbitals brings, so the crystal may be unstable against one.", "The hull is built from a list of measured and predicted phases of these elements, in the same method. Most of those were relaxed by a learned potential and then loosely by DFT, which in a few left the potential's cell as it was.", "In our tests the cohesive energies of 22 transition metals missed by 0.4 eV per atom on average, and a compound carries its elements' errors in proportion.", "A label such as P1 counts that element's sites, in the structure's order.", "The formation energy is relative to fcc Cu and black P (measured enthalpies usually start from red P or else from white P, which lies higher).", "Our list of phases has no other structure of this formula, so none was compared.", "The gap in r²SCAN+rVV10 is typically 20 to 30% too narrow, by our tests."], "caution": "Some of these results are doubtful; see the notes after them.", "values": {"formation_energy_eV_per_atom": -0.018, "energy_above_hull_meV_per_atom": 30, "cohesive_energy_eV_per_atom": 3.6, "band_gap_eV": 1.29, "density_g_per_cm3": 2.79, "volume_Å3_per_atom": 19.63, "magnetic_order": "none", "dimensions_of_bonding": 2, "is_polar": false, "nearest_neighbours_Å": {"P–P": 2.16, "Cu–P": 2.3}, "neighbours": {"Cu": "4 P at 2.30 to 2.36 Å [CuP₄ tetrahedron, angles 100 to 123°]", "P1, P4, P6, P7, P8, P10, P12, P14 and P15": "3 P at 2.18 to 2.30 Å", "P2": "3 P (2 at 2.23 and 1 at 2.34 Å) and 1 Cu at 2.31 Å", "P3": "3 P (2 at 2.20 and 1 at 2.22 Å) and 1 Cu at 2.36 Å", "P5": "3 P (2 at 2.20 and 1 at 2.30 Å)", "P9": "3 P (1 at 2.24, 1 at 2.30 and 1 at 2.34 Å) and 1 Cu at 2.35 Å", "P11": "2 P at 2.16 and 2.20 Å and 1 Cu at 2.30 Å", "P13": "3 P (1 at 2.16, 1 at 2.21 and 1 at 2.22 Å)"}, "lowest_mixture_of_other_formulas": [{"formula": "CuP10", "space_group": "P-1", "share_of_atoms": 0.688, "formation_energy_eV_per_atom": -0.069, "structure_is_from": "the Materials Project"}, {"formula": "P", "share_of_atoms": 0.312}], "energy_above_that_mixture_meV_per_atom": 30}, "structure": {"cell": {"a": 6.981, "b": 8.866, "c": 10.96, "alpha": 101.86, "beta": 97.26, "gamma": 105.4}, "sites": [["Cu", "2i", 0.129, 0.2741, 0.4928], ["P", "2i", 0.0593, 0.4493, 0.2167], ["P", "2i", 0.0404, 0.8353, 0.3623], ["P", "2i", 0.1047, 0.658, 0.6455], ["P", "2i", 0.111, 0.2277, 0.841], ["P", "2i", 0.161, 0.837, 0.0756], ["P", "2i", 0.1881, 0.0902, 0.1617], ["P", "2i", 0.1862, 0.4904, 0.8987], ["P", "2i", 0.2466, 0.6822, 0.3429], ["P", "2i", 0.2557, 0.0893, 0.3668], ["P", "2i", 0.2947, 0.8848, 0.7806], ["P", "2i", 0.3278, 0.5299, 0.6034], ["P", "2i", 0.4063, 0.7825, 0.205], ["P", "2i", 0.4457, 0.5481, 0.8], ["P", "2i", 0.4755, 0.1925, 0.1055], ["P", "2i", 0.4592, 0.9913, 0.6473]], "relaxed_in": "r²SCAN+rVV10", "before_relaxation": {"source": "a guess, made by putting other elements into another crystal's structure, and relaxing or resizing it with learned potentials", "space_group": "P-1", "cell": {"a": 7.079, "b": 8.966, "c": 11.388, "alpha": 101.35, "beta": 96.31, "gamma": 106.72}, "sites": [["Cu", "2i", 0.1243, 0.2747, 0.4875], ["P", "2i", 0.0399, 0.4549, 0.2137], ["P", "2i", 0.0426, 0.8338, 0.3706], ["P", "2i", 0.1067, 0.6595, 0.6487], ["P", "2i", 0.1197, 0.2186, 0.8187], ["P", "2i", 0.1405, 0.8486, 0.0911], ["P", "2i", 0.181, 0.0984, 0.1821], ["P", "2i", 0.2092, 0.4784, 0.8797], ["P", "2i", 0.2364, 0.6796, 0.3376], ["P", "2i", 0.2544, 0.0863, 0.3754], ["P", "2i", 0.31, 0.877, 0.7792], ["P", "2i", 0.3143, 0.533, 0.589], ["P", "2i", 0.3856, 0.7887, 0.2037], ["P", "2i", 0.4505, 0.5378, 0.7709], ["P", "2i", 0.4633, 0.2099, 0.1261], ["P", "2i", 0.4684, 0.9929, 0.6506]]}}, "notes_on_the_results": {"notes": ["The strongest bonds, judged by their lengths, form layers, and the shortest contact between those is P–P at 3.34 Å.", "The relaxed crystal is itself among the listed phases, one built by analogy with a form of AgP₁₅.", "No moments survive from a start with parallel spins.", "Whether the band gap is direct is left open, since the calculated cell is nearly 3 copies of a smaller one, whose bands it folds together."]}, "run_times": {"relaxation_and_ground_state": ["The learned potential PET-MAD, first guess at the structure, which DFT may not use (32 atoms): 20 s on 4 vCPUs (AMD EPYC).", "r²SCAN+rVV10 single point (32 atoms, 18 k-points, spin-polarised): 17 s on 16 vCPUs (AMD EPYC).", "r²SCAN+rVV10 relaxation, 2 runs (32 atoms): 25 s (72 k-points, 2 steps) and 43 s (18 k-points, 13 steps) on 16 vCPUs (AMD EPYC).", "r²SCAN+rVV10 single point with band energies, 4 runs (32 atoms, 16 k-points): from 16 s (bands at 15 k-points) to 31 s (bands at 78 k-points) on 16 vCPUs (AMD EPYC), summing to 99 s.", "Together these used 50 vCPU-minutes."]}}